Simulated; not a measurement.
{"formula": "CuP2Se", "space_group": "Pbca", "property": "point defect", "of": {"defect": "Se vacancy"}, "method": {"name": "DD-RSH-CAM supercell at one k-point, with the atoms held where r²SCAN+rVV10 left them after a search in PBEsol, and corrected for its size", "program": "VASP 6.6.1, with our DFT code for the band gap and the permittivities, and pydefect 0.10.1 for the correction", "known_error": "Seven anion vacancies' levels were 0.2 eV from measured ones on average."}, "notes": ["Charges from +2 to −2 were calculated, in a supercell of 128 atoms whose images lie 12.9 Å apart. There, at one mean-value k-point, away from Γ, VASP relaxed 13 defect structures with PBEsol, and then, with r²SCAN+rVV10, the best at each charge that the defect held. A relaxation stops, often at its first step in the second functional, once it is predicted to gain under 4 meV more in the first or 8 meV in the second, and that gain is counted. One that runs out of steps may have up to 50 meV left. The size correction (after Kumagai and Oba) uses a static permittivity of 10.3 to 14.8 by axis.", "The remaining notes are on the crystal's structure and ground state.", "r²SCAN+rVV10 puts Cu's and Ag's filled d levels too high, so such a compound's gap is typically 0.6 to 1.1 eV too narrow, and can close."], "values": {"host_band_gap_eV": 1.51, "stable_charges": [0], "transition_levels": []}, "structure": {"cell": {"a": 5.596, "b": 6.492, "c": 16.638}, "sites": [["Cu", "8c", 0.1613, 0.0742, 0.1205], ["P", "8c", 0.1975, 0.7161, 0.4072], ["P", "8c", 0.1959, 0.52, 0.996], ["Se", "8c", 0.0095, 0.7447, 0.6807]], "relaxed_in": "r²SCAN+rVV10", "starting_structure": "a calculated one from the Materials Cloud three-dimensional crystals database, as copied in the data set Massive Atomic Diversity"}, "ground_state": {"method": "r²SCAN+rVV10", "program": "our DFT code", "energy_above_hull_meV_per_atom": 0, "magnetic_order": "none"}, "notes_on_the_results": {"notes": ["VASP then ran DD-RSH-CAM on one of the defect's structures and on the perfect cell, with the atoms held. Those are the states that were stable in r²SCAN or might become so, and the hybrid hasn't tested any other charge. The valence-band top is the perfect cell's highest level, moved by r²SCAN's step from its k-point to the true top, and the gap of 1.5 eV is DD-RSH-CAM's by our DFT code. DD-RSH-CAM's share of exact exchange falls from 100% at short range to 8% at long range, which is the inverse of the crystal's electronic permittivity, and is half way between at 0.4 Å. In our tests DD-RSH-CAM gives Cu₂O its measured gap, but makes those of CuCl, CuBr and CuI 0.5 to 0.8 eV too wide.", "The defect is neutral at every Fermi level, with no level found in the gap. No positive state was found to be stable in the gap. No negative state was found to be stable in the gap.", "Counting from the valence-band top, the study from r²SCAN+rVV10's energies, in HSE06's gap of 1.5 eV, has no level in the gap.", "At a charge of 0, its nearest P (at first 2.29 Å away) moves about 0.25 Å inwards, and its 2 nearest Cu (at first 2.40 to 2.45 Å away) move about 0.55 Å outwards."]}, "run_times": {"this_property": ["Our DFT code, r²SCAN DFPT permittivity and Born charges with their ground state (32 atoms, 40 k-points, further k-points of its own for the field's response): 2.6 min on 16 vCPUs (AMD EPYC).", "Our DFT code, RPA@r²SCAN dielectric matrix at one q-point with its ground state (32 atoms, 2 k-points, 2,522 empty bands, 100 eV screening cutoff): 2.7 min on 16 vCPUs (AMD EPYC).", "Our DFT code, DD-RSH-CAM single point (32 atoms, 30 k-points): 6.1 min on 32 vCPUs (AMD EPYC).", "Our DFT code, DD-RSH-CAM's screened stand-in single point with band energies (32 atoms, 30 k-points, bands at 4 k-points): 1.8 h on 32 vCPUs (AMD EPYC).", "Our DFT code, r²SCAN single point (32 atoms, 18 k-points): 38 s on 4 vCPUs (Intel Xeon).", "Our DFT code, r²SCAN single point (32 atoms, 72 k-points): 14 s on 16 vCPUs (AMD EPYC).", "Our DFT code, r²SCAN single point with band energies, 3 runs (32 atoms, 40 k-points): from 19 s (bands at 23 k-points) to 37 s (bands at 79 k-points) on 16 vCPUs (AMD EPYC), summing to 80 s.", "Our DFT code, HSE06 single point with band energies (32 atoms, 30 k-points, bands at 4 k-points): 69 min on 32 vCPUs (AMD EPYC).", "Our DFT code, r²SCAN single point with band energies (32 atoms, 36 k-points, bands at 4 k-points): 17 s on 16 vCPUs (AMD EPYC).", "Our DFT code, r²SCAN DFPT Γ-point phonons, permittivity and Born charges with their ground state (32 atoms, 40 k-points, further k-points of its own for the field's response): 4.0 min on 16 vCPUs (AMD EPYC).", "pydefect, finite-size charge corrections, 10 runs: 2 to 4 s each on 4 vCPUs (AMD EPYC), summing to 30 s.", "Its runs, timed or not, include those on the perfect crystal, and the semilocal search for the defect's structures."]}}